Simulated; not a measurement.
{"formula": "BaSr11Al4O16F4", "space_group": "P422", "property": "phonon spectrum", "method": {"name": "harmonic phonons by finite displacements in r²SCAN", "program": "The DFT code for the forces and phonopy 4.13 for the interpolation, with our own scripts for the force constants and sums", "known_error": "In our tests of r²SCAN on insulators without moments, the highest optical frequency at Γ, without any longitudinal shift, was typically 1.3% from the measured one (91 crystals) and the entropy at 298 K 1.2% (62), with nine in ten within about 6 and 4%, but one soft polar mode was 30% too low."}, "notes": ["The force constants are from frozen waves at 6 distinct wavevectors, on a superlattice that is at least 13 Å across.", "The LO–TO splitting is from Born charges and ε∞ found by perturbation theory with r²SCAN.", "The optical frequencies at Γ are without the shift of the longitudinal modes.", "The sums over the modes are given whether or not the crystal survives to each temperature, and leave out anharmonicity and thermal expansion.", "But for a few atoms, the crystal's cell is nearly 2 copies of a smaller one.", "The smaller cell's bands and phonon branches are folded into this one's zone, so a gap may be direct, or a state or mode lie at Γ, only by that folding.", "An instability between the calculated wavevectors could be missed, as could a weak one to a uniform strain.", "The Debye temperature is that of a Debye spectrum with the same mean frequency, and can lie far from the usual one, which rests on the sound waves.", "The dispersion's lines are in the reciprocal axes of the conventional cell, and run from Γ up to the wave that doubles the primitive cell. A point with * is interpolated, which is least sure for the lowest branches, and can make a real mode imaginary. At ζ = 0 the longitudinal modes have their shift for that direction. Only the lowest and the highest modes are listed, and … stands for the rest.", "The remaining notes are on the crystal's structure and ground state.", "The gap in r²SCAN is typically 20 to 30% too narrow, by our tests."], "structure": {"cell": {"a": 6.794, "c": 11.163}, "sites": [["Ba", "1a", 0, 0, 0], ["Sr", "1b", 0, 0, 0.5], ["Sr", "1c", 0.5, 0.5, 0], ["Sr", "1d", 0.5, 0.5, 0.5], ["Sr", "8p", 0.1689, 0.3327, 0.2513], ["Al", "2e", 0.5, 0, 0], ["Al", "2f", 0.5, 0, 0.5], ["O", "8p", 0.1423, 0.3586, 0.6015], ["O", "8p", 0.1447, 0.3625, 0.8972], ["F", "2g", 0, 0, 0.2566], ["F", "2h", 0.5, 0.5, 0.2535]], "relaxed_in": "r²SCAN", "starting_structure": "a calculated one from the Materials Project"}, "values": {"has_imaginary_modes": false, "highest_frequency_cm-1": 823, "optical_frequencies_at_gamma_cm-1": [46, 72, 72, 75, 75, 83, 83, 88, 95, 95, 99, 99, 105, 119, 120, 121, 121, 127, 129, 132, 137, 138, 138, 139, 143, 153, 159, 159, 161, 163, 167, 172, 173, 173, 176, 176, 179, 179, 183, 183, 185, 185, 191, 191, 191, 197, 198, 211, 211, 221, 223, 235, 238, 240, 244, 244, 248, 250, 254, 254, 257, 286, 287, 287, 291, 291, 299, 305, 305, 314, 325, 325, 344, 353, 358, 404, 404, 419, 426, 426, 428, 430, 430, 432, 432, 449, 455, 456, 493, 679, 679, 687, 690, 692, 692, 698, 704, 704, 711, 723, 723, 732, 742, 745, 817], "highest_longitudinal_frequency_at_gamma_cm-1": 823, "frequencies_at_zone_boundary_cm-1": {"Z": [52, 52, 53, 53, 60, 76, 76, 82, 82, 85, 86, 86, 90, 92, 102, 102, 113, 119, 120, 124, 130, 130, 132, 132, 138, 139, 139, 141, 145, 155, 166, 166, 168, 170, 170, 171, 178, 178, 180, 180, 181, 181, 184, 184, 184, 185, 188, 188, 208, 208, 208, 209, 210, 211, 240, 240, 246, 248, 249, 249, 253, 253, 271, 274, 289, 289, 290, 290, 311, 311, 312, 312, 331, 331, 334, 339, 345, 353, 417, 417, 420, 420, 422, 426, 427, 427, 432, 432, 457, 460, 476, 476, 680, 680, 687, 687, 688, 696, 697, 705, 712, 712, 718, 718, 735, 743, 811, 823], "M": [63, 63, 74, 79, 79, 88, 88, 88, 92, 93, 94, 97, 106, 106, 110, 110, 116, 116, 120, 120, 120, 124, 125, 131, 131, 137, 140, 148, 152, 154, 158, 159, 166, 166, 168, 171, 175, 175, 177, 177, 181, 181, 183, 183, 195, 197, 197, 198, 214, 214, 236, 237, 237, 237, 241, 242, 242, 245, 249, 252, 254, 254, 254, 254, 264, 264, 268, 275, 299, 299, 305, 305, 313, 313, 320, 320, 348, 348, 399, 400, 400, 400, 422, 424, 453, 454, 454, 455, 457, 461, 488, 488, 677, 682, 688, 688, 695, 698, 698, 701, 706, 708, 737, 738, 738, 742, 774, 774], "A": [64, 64, 81, 81, 88, 89, 90, 91, 92, 92, 98, 98, 102, 109, 113, 113, 113, 116, 120, 121, 123, 123, 130, 134, 140, 140, 146, 148, 148, 150, 150, 154, 165, 166, 167, 167, 168, 170, 176, 177, 180, 180, 188, 189, 193, 193, 194, 194, 219, 220, 223, 227, 244, 244, 247, 247, 247, 248, 250, 251, 251, 254, 255, 255, 255, 257, 262, 269, 302, 302, 306, 306, 313, 313, 314, 314, 372, 372, 375, 375, 410, 412, 413, 414, 454, 456, 456, 460, 472, 472, 473, 473, 678, 684, 688, 688, 688, 690, 698, 698, 721, 727, 729, 730, 753, 753, 762, 762], "R": [68, 68, 70, 71, 76, 77, 77, 79, 95, 95, 97, 100, 103, 105, 105, 109, 112, 118, 124, 126, 126, 133, 133, 135, 138, 138, 138, 143, 148, 149, 149, 150, 157, 157, 166, 166, 170, 171, 173, 178, 187, 191, 194, 196, 198, 200, 202, 204, 210, 211, 213, 216, 223, 223, 227, 230, 230, 234, 236, 237, 266, 266, 266, 268, 294, 294, 297, 298, 300, 300, 307, 307, 313, 314, 321, 322, 362, 362, 366, 367, 421, 424, 426, 427, 447, 449, 449, 452, 469, 469, 470, 470, 682, 683, 685, 688, 693, 693, 694, 695, 725, 726, 727, 728, 758, 760, 765, 765], "X": [68, 69, 72, 73, 74, 76, 79, 81, 91, 91, 95, 99, 106, 111, 111, 112, 120, 121, 123, 123, 128, 130, 130, 133, 136, 136, 138, 140, 142, 146, 147, 148, 153, 154, 163, 166, 178, 179, 180, 184, 185, 189, 192, 194, 197, 197, 199, 200, 207, 215, 215, 215, 219, 223, 223, 229, 229, 230, 244, 246, 257, 259, 276, 277, 290, 293, 295, 298, 300, 302, 304, 312, 314, 317, 323, 325, 349, 350, 388, 389, 410, 413, 429, 430, 444, 446, 456, 456, 456, 461, 475, 476, 680, 682, 684, 688, 695, 695, 699, 701, 714, 717, 738, 738, 746, 748, 772, 772]}, "dispersion_cm-1": {"(ζ, 0, 0)": {"ζ = 0": [0, 0, 0, 46, 73, 73, 75, 77, 83, 86, 88, 95, 99, 99, 104, 105, 119, "…", 732, 741, 745, 765, 817], "ζ = 1/4*": [41, 44, 62, 65, 73, 74, 77, 77, 82, 90, 92, 97, 100, 105, 106, "…", 734, 740, 751, 760, 801], "ζ = 1/2": [68, 69, 72, 73, 74, 76, 79, 81, 91, 91, 95, 99, 105, 111, 111, "…", 738, 746, 748, 771, 772]}, "(ζ, ζ, 0)": {"ζ = 0": [0, 0, 0, 46, 73, 73, 75, 77, 83, 86, 88, 95, 99, 99, 104, 105, 119, "…", 732, 741, 745, 765, 817], "ζ = 1/4*": [50, 61, 69, 70, 77, 78, 79, 85, 89, 90, 93, 97, 101, 102, 103, "…", 735, 740, 743, 770, 791], "ζ = 1/2": [63, 63, 74, 79, 79, 88, 88, 88, 92, 93, 94, 97, 107, 107, 110, 110, 116, 116, 120, 120, 120, 124, "…", 708, 737, 738, 738, 742, 774, 774]}, "(0, 0, ζ)": {"ζ = 0": [0, 0, 0, 46, 73, 73, 75, 75, 83, 83, 89, 95, 95, 99, 99, 110, 119, 120, 121, 121, 127, 132, 137, "…", 723, 723, 732, 745, 811, 823], "ζ = 1/4*": [28, 28, 47, 53, 69, 69, 74, 74, 82, 83, 89, 90, 90, 101, 102, 110, "…", 722, 734, 744, 811, 823], "ζ = 1/2": [52, 52, 53, 53, 60, 76, 76, 82, 82, 85, 86, 86, 90, 91, 102, 102, 113, 119, 120, 124, 130, 130, "…", 718, 718, 735, 743, 811, 823]}}, "density_of_states": {"bin_width_cm-1": 50, "percent_of_modes": [0, 11, 17, 15, 12, 8, 8, 3, 6, 5, 0, 0, 0, 7, 6, 2, 0]}, "mean_frequency_cm-1": 298, "mean_frequency_by_element_cm-1": {"Ba": 107, "Sr": 143, "Al": 486, "O": 380, "F": 253}, "debye_temperature_of_the_mean_frequency_K": 571, "widest_gap_cm-1": 183, "branch_groups": [{"branches": 92, "range_cm-1": [0, 494], "kinetic_energy_percent": {"O": 40, "Sr": 36, "F": 13}}, {"branches": 16, "range_cm-1": [677, 823], "kinetic_energy_percent": {"O": 68, "Al": 31}}], "zero_point_energy_meV_per_atom": 55.4, "vibrational_free_energy_meV_per_atom": {"50 K": 55, "100 K": 53, "200 K": 40, "298 K": 19, "600 K": -83, "1000 K": -276}, "vibrational_entropy_J_per_K_mol_atoms": {"50 K": 1.9, "100 K": 6.9, "200 K": 16.7, "298 K": 24.3, "600 K": 39.8, "1000 K": 52.1}, "isochoric_heat_capacity_J_per_K_mol_atoms": {"50 K": 4.3, "100 K": 10.7, "200 K": 17.4, "298 K": 20.4, "600 K": 23.5, "1000 K": 24.4}, "isochoric_specific_heat_at_298_K_J_per_g_K": 0.477, "mean_on_site_force_constant_N_per_m": {"Ba": 109, "Sr": 128, "Al": 454, "O": 177, "F": 79}, "rms_displacement_along_one_axis_at_298_K_Å": {"Ba": 0.079, "Sr": 0.084, "Al": 0.066, "O": 0.098, "F": 0.106}, "rms_displacement_along_one_axis_at_0_K_Å": {"Ba": 0.036, "Sr": 0.04, "Al": 0.043, "O": 0.062, "F": 0.064}, "rms_displacement_by_axis_at_298_K_Å": {"Ba": {"c": 0.076, "perpendicular to c": 0.081}, "Sr": {"c": 0.082, "perpendicular to c": 0.085}, "Al": {"c": 0.058, "perpendicular to c": 0.07}, "O": {"c": 0.083, "perpendicular to c": 0.105}, "F": {"c": 0.139, "perpendicular to c": 0.085}}}, "ground_state": {"method": "r²SCAN", "program": "dft", "energy_above_hull_meV_per_atom": 1, "magnetic_order": "none"}, "notes_on_the_results": {"notes": ["The zone's boundary is listed only where a wave doubles the cell. The softest mode there has 59% of its kinetic energy on Sr, 21% on Ba and 12% on O, and moves the atoms mostly perpendicular to c. Sr moves furthest."]}, "run_times": {"this_property": ["r²SCAN single point (36 atoms, 32 k-points): 66 s on 4 vCPUs (Intel Xeon).", "r²SCAN single point, 136 runs: from 11 s (36 atoms, 32 k-points) to 73 s (72 atoms, 16 k-points) on 16 vCPUs, summing to 58 min.", "r²SCAN DFPT permittivity and Born charges with their ground state (36 atoms, 16 k-points, further k-points of its own for the field's response): 21 s on 16 vCPUs (AMD EPYC).", "phonopy, phonon spectrum and thermal properties from given force constants (36 atoms): 5 s on 4 vCPUs (AMD EPYC).", "phonopy, phonon density of states from given force constants (36 atoms): 2 s on 4 vCPUs (AMD EPYC).", "phonopy, phonon dispersion from given force constants (36 atoms): 2 s on 4 vCPUs (AMD EPYC).", "Together these used 16 vCPU-hours."]}}